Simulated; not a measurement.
{"formula": "LiVIrGa", "space_group": "F-43m", "property": "relaxed structure and formation energy", "method": {"name": "r²SCAN", "program": "dft", "known_error": "On alloys and other crystals with few anions or none in our tests, it missed measured formation enthalpies by 0.05 eV per atom and volumes by 1.5% on average. Its competing phases and elements may have used any of our builds. Put on one zero, their energies agreed within 0.13 meV per atom in nine of ten, but about one magnetic run in fifty ended in another state."}, "notes": ["A learned potential took the relaxation's first steps, and DFT finished it. No distortion of lower symmetry was looked for, except any that an order of spins or orbitals brings, so the crystal may be unstable against one.", "The values with spin–orbit coupling rest on a further run, with no atom moved. All the others leave it out.", "The hull is built from a list of measured and predicted phases of these elements, in the same method. Most of those were relaxed by a learned potential and then loosely by DFT, which in a few left the potential's cell as it was.", "In our tests the cohesive energies of 22 transition metals missed by 0.4 eV per atom on average, and a compound carries its elements' errors in proportion.", "Our list of phases has no other structure of this formula, so none was compared.", "In an intermetallic compound, boride, carbide or silicide of a transition metal, the gap in r²SCAN can be too wide as well as too narrow."], "caution": "Some of these results are doubtful; see the notes after them.", "values": {"formation_energy_eV_per_atom": -0.584, "energy_above_hull_meV_per_atom": 0, "cohesive_energy_eV_per_atom": 4.64, "band_gap_eV": 0.36, "gap_is_direct": false, "least_direct_gap_eV": 0.89, "density_g_per_cm3": 10.12, "volume_Å3_per_atom": 13.13, "magnetic_order": "none", "formation_energy_with_spin_orbit_eV_per_atom": -0.58, "band_gap_with_spin_orbit_eV": 0.3, "least_direct_gap_with_spin_orbit_eV": 0.79, "dimensions_of_bonding": 3, "is_polar": false, "nearest_neighbours_Å": {"Li–Ga": 2.57, "Li–V": 2.57, "V–Ir": 2.57}, "neighbours": {"Li": "4 V at 2.57 Å, 4 Ga at 2.57 Å and 6 Ir at 2.97 Å", "V": "4 Li at 2.57 Å, 4 Ir at 2.57 Å and 6 Ga at 2.97 Å", "Ir": "4 V at 2.57 Å, 4 Ga at 2.57 Å and 6 Li at 2.97 Å", "Ga": "4 Li at 2.57 Å, 4 Ir at 2.57 Å and 6 V at 2.97 Å"}, "lowest_mixture_of_other_formulas": [{"formula": "Li2IrGa2", "space_group": "R-3m", "share_of_atoms": 0.625, "formation_energy_eV_per_atom": -0.531, "structure_is_by_analogy": true}, {"formula": "V3Ir", "space_group": "Pm-3n", "share_of_atoms": 0.25, "formation_energy_eV_per_atom": -0.563, "structure_is_from": "the Materials Project"}, {"formula": "VIr", "space_group": "Cmmm", "share_of_atoms": 0.125, "formation_energy_eV_per_atom": -0.605, "structure_is_from": "the Materials Project"}], "energy_above_that_mixture_meV_per_atom": -36}, "structure": {"cell": {"a": 5.944}, "sites": [["Li", "4a", 0, 0, 0], ["V", "4c", 0.25, 0.25, 0.25], ["Ir", "4b", 0.5, 0.5, 0.5], ["Ga", "4d", 0.75, 0.75, 0.75]], "relaxed_in": "r²SCAN", "before_relaxation": {"source": "a calculated one from the Open Quantum Materials Database", "space_group": "F-43m", "cell": {"a": 5.971}, "sites": [["Li", "4a", 0, 0, 0], ["V", "4c", 0.25, 0.25, 0.25], ["Ir", "4b", 0.5, 0.5, 0.5], ["Ga", "4d", 0.75, 0.75, 0.75]]}}, "notes_on_the_results": {"notes": ["With a gap as narrow as this crystal's, r²SCAN can put the wrong valley lowest, as it does in Ge.", "The formation energy is relative to bcc Li, bcc V, fcc Ir and α-Ga.", "No moments survive from a start with parallel spins.", "The band gap is indirect, from W to X. The least direct gap lies at a point near k = (0.96, 0.49, 0). Here k is in the reciprocal axes of the conventional cell."]}, "run_times": {"relaxation_and_ground_state": ["The learned potential PET-OMat, first guess at the structure, which DFT may not use (4 atoms): 9 s on 4 vCPUs (AMD EPYC).", "r²SCAN single point, 4 runs (4 atoms): from 4 s (6×6×6 k-mesh) to 6 s (1,024 k-points) on 4 vCPUs (AMD EPYC), summing to 21 s.", "r²SCAN relaxation (4 atoms, 7×7×7 k-mesh, 4 steps): 4 s on 4 vCPUs (AMD EPYC).", "r²SCAN single point with band energies, 3 runs (4 atoms, 432 k-points): from 5 s (bands at 25 k-points) to 7 s (bands at 98 k-points) on 4 vCPUs (AMD EPYC), summing to 18 s.", "r²SCAN+SOC single point with band energies (4 atoms, 6×6×6 k-mesh, bands at 10 k-points): 7 s on 4 vCPUs (AMD EPYC).", "Together these used 3.9 vCPU-minutes."]}}